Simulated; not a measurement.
{"material": "Ba(110) on B-ended ScB₂(11−21) (aluminium diboride structure)", "family": "metal films on borides", "design": {"metal": "Ba(110)", "substrate": "ScB2(11-21):B"}, "interface": "Ba(110) on B-ended ScB₂(11−21) (aluminium diboride structure)", "metal_structure": "bcc", "model": "A clean film on a clean face, at 0 K. It is strained to a common cell with at least six of its atoms to a layer, and never to a smaller one or a multiple of that, even where the two lattices match, so it usually meets the face at many different sites. The work of adhesion is the work to part them, or twice the metal's surface energy if that is less. The contact angle follows from it by the Young–Dupré equation.", "method": "r²SCAN+rVV10 with PAW at 450 eV, in the DFT code. The learned potential PET-MAD searched for the face's reconstruction and the film's placing, and DFT relaxed the lowest that it found, with the ceramic's lower half held and the film's outer layers rigid. There is no dipole correction. Each material's crystal and surface energy, and an insulator's band edges, were calculated once beforehand, and aren't among this design's timed runs.", "check_against_measurements": {"summary": "The work of adhesion was compared with published wetting, mostly read at second hand (Samsonov 1973, Passerone 2006 and 2007, and others). Nearly all is of liquid drops, whose works were divided by 0.78, the median ratio of the liquids' measured tensions to the calculated surface energies. On 18 pairs, changes were 1.21 J/m² off, against 1.36 for predicting none. All 18 were calculated to wet fully, though 13 were measured at over 90°, perhaps on oxidised faces. Each value is then twice the metal's surface energy, whatever the substrate. With one disputed pair, Cu on TiB₂, the method is no better than predicting no change. The height is unchecked. Those pairs are all on TiB₂, ZrB₂ and HfB₂, so the other borides are unchecked, as are films of Sb, Bi and compounds.", "properties": {"work of adhesion": {"bar": "missed, with an error in a change of 1.21 J/m² where at most 0.45 was allowed, and 55% of signs right where 80% were needed", "least_change_taken_as_resolved": "1.3 J/m²"}}}, "warnings": ["This face's ending names its highest atoms, or an ionic crystal's highest cation, which needn't make up its whole outer plane."], "caution": "Some of these results are doubtful; see the notes after them.", "work_of_adhesion_J_per_m2": 0.8, "work_to_part_J_per_m2": 2.39, "work_to_part_before_sides_relax_J_per_m2": 2.89, "work_to_part_by_PET_MAD_J_per_m2": 2.24, "given_back_as_sides_relax_J_per_m2": {"film": 0.26, "ceramic": 0.25}, "contact_angle_degrees": 0, "metal_surface_energy_J_per_m2": 0.4, "ceramic_surface_energy_mean_of_both_faces_J_per_m2": 3.21, "first_layer_above_highest_ceramic_atom_angstrom": 1.86, "first_layer_to_nearest_ceramic_atom": {"Ba–B": {"least_angstrom": 2.78, "mean_angstrom": 2.95, "film_atoms": 6, "film_atoms_near_the_least": 6, "near_means_within_angstrom": 0.35}, "Ba–Sc": {"least_angstrom": 3.36, "mean_angstrom": 3.52, "film_atoms": 6, "film_atoms_near_the_least": 6, "near_means_within_angstrom": 0.35}}, "in_the_top_angstrom_of_a_cell_of_the_bare_face": "2 B and 1 Sc", "area_angstrom2": 104.7, "film_principal_strains": [0.0572, -0.0693], "angle_as_laid_between_film_shortest_in_plane_bond_and_face_shortest_repeat_degrees": 10.0, "k_mesh": [5, 1, 1], "crystals": ["ScB₂ is indexed in P6/mmm, with a = 3.139 Å, c = 3.518 Å, as DFT relaxed it. It started from the Crystallography Open Database's entry 1510831, which PET-MAD relaxed first."], "structure_relaxed_by_PET_MAD": {"cell_angstrom": [[4.715, 0.0, 0.0], [1.533, 22.213, 0.0], [0.0, 0.0, 31.781]], "elements": ["B", "B", "B", "B", "B", "B", "B", "B", "B", "B", "Sc", "Sc", "Sc", "Sc", "Sc", "B", "B", "B", "B", "B", "B", "B", "B", "B", "B", "Sc", "Sc", "Sc", "Sc", "Sc", "B", "B", "B", "B", "B", "B", "B", "B", "B", "B", "Sc", "Sc", "Sc", "Sc", "Sc", "B", "B", "B", "B", "B", "B", "B", "B", "B", "B", "Sc", "Sc", "Sc", "Sc", "Sc", "B", "B", "B", "B", "B", "B", "B", "B", "B", "B", "Sc", "Sc", "Sc", "Sc", "Sc", "B", "B", "B", "B", "B", "B", "B", "B", "B", "B", "Sc", "Sc", "Sc", "Sc", "Sc", "Ba", "Ba", "Ba", "Ba", "Ba", "Ba", "Ba", "Ba", "Ba", "Ba", "Ba", "Ba", "Ba", "Ba", "Ba", "Ba", "Ba", "Ba", "Ba", "Ba", "Ba", "Ba", "Ba", "Ba"], "positions_angstrom": [[5.022, 22.071, 13.202], [1.887, 4.281, 13.191], [5.083, 8.724, 13.32], [3.477, 13.22, 13.15], [1.893, 17.631, 13.193], [2.831, 18.964, 13.197], [4.428, 1.189, 13.191], [2.798, 5.639, 13.192], [1.359, 10.084, 13.29], [4.429, 14.534, 13.193], [2.624, 21.438, 12.669], [4.203, 3.654, 12.633], [2.663, 8.117, 12.686], [1.098, 12.573, 12.63], [4.212, 17.002, 12.661], [3.926, 19.435, 11.964], [0.807, 1.656, 11.956], [3.929, 6.107, 11.973], [2.373, 10.554, 11.968], [5.519, 15.0, 11.954], [4.95, 20.882, 11.968], [1.829, 3.103, 11.953], [4.971, 7.577, 11.998], [3.409, 12.01, 11.947], [1.823, 16.448, 11.957], [1.526, 18.893, 11.17], [3.123, 1.113, 11.168], [1.534, 5.565, 11.175], [4.709, 9.995, 11.234], [3.115, 14.459, 11.159], [5.998, 21.282, 10.502], [2.879, 3.51, 10.494], [1.309, 7.961, 10.519], [4.453, 12.395, 10.495], [2.866, 16.847, 10.499], [3.904, 18.316, 10.501], [0.787, 0.538, 10.501], [3.915, 4.988, 10.502], [2.357, 9.429, 10.515], [5.491, 13.875, 10.494], [3.635, 20.73, 9.785], [0.518, 2.959, 9.781], [3.658, 7.406, 9.794], [2.084, 11.843, 9.782], [5.217, 16.291, 9.781], [4.936, 18.702, 9.064], [1.823, 0.932, 9.064], [4.959, 5.374, 9.064], [3.379, 9.817, 9.064], [1.8, 14.259, 9.064], [5.981, 20.183, 9.064], [2.868, 2.413, 9.064], [1.289, 6.855, 9.064], [4.425, 11.298, 9.064], [2.845, 15.74, 9.064], [2.596, 18.135, 8.363], [4.199, 0.364, 8.363], [2.619, 4.807, 8.363], [1.04, 9.25, 8.363], [4.176, 13.692, 8.363], [2.318, 20.553, 7.606], [3.921, 2.782, 7.606], [2.341, 7.225, 7.606], [5.477, 11.668, 7.606], [3.897, 16.11, 7.606], [3.36, 22.03, 7.607], [4.963, 4.26, 7.607], [3.383, 8.702, 7.607], [1.804, 13.145, 7.607], [4.939, 17.587, 7.607], [4.675, 19.995, 6.86], [1.563, 2.225, 6.86], [4.698, 6.668, 6.86], [3.119, 11.11, 6.86], [1.539, 15.553, 6.86], [1.344, 17.981, 6.289], [2.946, 0.211, 6.289], [1.367, 4.654, 6.289], [4.503, 9.096, 6.289], [2.923, 13.539, 6.289], [2.322, 19.366, 6.289], [3.925, 1.596, 6.289], [2.345, 6.038, 6.289], [0.766, 10.481, 6.289], [3.901, 14.924, 6.289], [2.103, 21.81, 5.5], [3.706, 4.04, 5.5], [2.126, 8.483, 5.5], [5.262, 12.925, 5.5], [3.682, 17.368, 5.5], [5.193, 19.597, 14.926], [6.794, 15.205, 14.91], [6.51, 28.186, 14.907], [8.315, 24.077, 14.922], [5.4, 33.361, 14.933], [8.019, 30.984, 16.007], [7.537, 20.017, 19.15], [4.785, 16.319, 18.984], [8.211, 27.346, 19.01], [5.567, 23.679, 19.112], [8.363, 34.706, 18.978], [5.863, 31.027, 19.366], [5.162, 20.06, 22.739], [7.264, 16.358, 22.739], [5.673, 27.465, 22.739], [7.775, 23.763, 22.739], [6.184, 34.869, 22.739], [8.286, 31.167, 22.739], [7.519, 20.06, 26.281], [4.906, 16.358, 26.281], [8.03, 27.465, 26.281], [5.417, 23.763, 26.281], [8.541, 34.869, 26.281], [5.928, 31.167, 26.281]]}, "structure_relaxed_by_DFT": {"cell_angstrom": [[4.715, 0.0, 0.0], [1.533, 22.213, 0.0], [0.0, 0.0, 31.781]], "elements": ["B", "B", "B", "B", "B", "B", "B", "B", "B", "B", "Sc", "Sc", "Sc", "Sc", "Sc", "B", "B", "B", "B", "B", "B", "B", "B", "B", "B", "Sc", "Sc", "Sc", "Sc", "Sc", "B", "B", "B", "B", "B", "B", "B", "B", "B", "B", "Sc", "Sc", "Sc", "Sc", "Sc", "B", "B", "B", "B", "B", "B", "B", "B", "B", "B", "Sc", "Sc", "Sc", "Sc", "Sc", "B", "B", "B", "B", "B", "B", "B", "B", "B", "B", "Sc", "Sc", "Sc", "Sc", "Sc", "B", "B", "B", "B", "B", "B", "B", "B", "B", "B", "Sc", "Sc", "Sc", "Sc", "Sc", "Ba", "Ba", "Ba", "Ba", "Ba", "Ba", "Ba", "Ba", "Ba", "Ba", "Ba", "Ba", "Ba", "Ba", "Ba", "Ba", "Ba", "Ba", "Ba", "Ba", "Ba", "Ba", "Ba", "Ba"], "positions_angstrom": [[5.03, 22.078, 13.182], [1.894, 4.293, 13.171], [5.07, 8.735, 13.292], [3.46, 13.24, 13.14], [1.896, 17.644, 13.18], [2.834, 18.965, 13.184], [4.426, 1.19, 13.177], [2.792, 5.642, 13.188], [1.326, 10.083, 13.264], [4.424, 14.537, 13.182], [2.617, 21.443, 12.676], [4.195, 3.66, 12.647], [2.658, 8.118, 12.707], [1.08, 12.578, 12.654], [4.204, 17.009, 12.676], [3.899, 19.45, 11.923], [0.779, 1.673, 11.916], [3.894, 6.122, 11.932], [2.34, 10.569, 11.935], [5.489, 15.014, 11.918], [4.927, 20.912, 11.921], [1.803, 3.138, 11.91], [4.942, 7.601, 11.955], [3.379, 12.043, 11.906], [1.797, 16.477, 11.917], [1.51, 18.905, 11.19], [3.105, 1.128, 11.188], [1.515, 5.573, 11.186], [4.692, 10.011, 11.235], [3.094, 14.473, 11.176], [5.999, 21.287, 10.485], [2.88, 3.516, 10.48], [1.302, 7.96, 10.514], [4.45, 12.402, 10.485], [2.867, 16.851, 10.485], [3.901, 18.317, 10.485], [0.783, 0.542, 10.486], [3.912, 4.991, 10.49], [2.351, 9.435, 10.506], [5.484, 13.877, 10.483], [3.631, 20.729, 9.786], [0.513, 2.958, 9.78], [3.65, 7.406, 9.793], [2.079, 11.843, 9.784], [5.212, 16.29, 9.783], [4.936, 18.702, 9.064], [1.823, 0.932, 9.064], [4.959, 5.374, 9.064], [3.379, 9.817, 9.064], [1.8, 14.259, 9.064], [5.981, 20.183, 9.064], [2.868, 2.413, 9.064], [1.289, 6.855, 9.064], [4.425, 11.298, 9.064], [2.845, 15.74, 9.064], [2.596, 18.135, 8.363], [4.199, 0.364, 8.363], [2.619, 4.807, 8.363], [1.04, 9.25, 8.363], [4.176, 13.692, 8.363], [2.318, 20.553, 7.606], [3.921, 2.782, 7.606], [2.341, 7.225, 7.606], [5.477, 11.668, 7.606], [3.897, 16.11, 7.606], [3.36, 22.03, 7.607], [4.963, 4.26, 7.607], [3.383, 8.702, 7.607], [1.804, 13.145, 7.607], [4.939, 17.587, 7.607], [4.675, 19.995, 6.86], [1.563, 2.225, 6.86], [4.698, 6.668, 6.86], [3.119, 11.11, 6.86], [1.539, 15.553, 6.86], [1.344, 17.981, 6.289], [2.946, 0.211, 6.289], [1.367, 4.654, 6.289], [4.503, 9.096, 6.289], [2.923, 13.539, 6.289], [2.322, 19.366, 6.289], [3.925, 1.596, 6.289], [2.345, 6.038, 6.289], [0.766, 10.481, 6.289], [3.901, 14.924, 6.289], [2.103, 21.81, 5.5], [3.706, 4.04, 5.5], [2.126, 8.483, 5.5], [5.262, 12.925, 5.5], [3.682, 17.368, 5.5], [5.164, 19.654, 14.975], [6.765, 15.244, 14.962], [6.486, 28.2, 14.96], [8.258, 24.073, 14.967], [5.324, 33.378, 14.955], [8.011, 30.978, 16.066], [7.526, 20.011, 19.127], [4.829, 16.288, 19.04], [8.117, 27.385, 19.036], [5.501, 23.69, 19.082], [8.432, 34.686, 19.019], [5.852, 31.032, 19.456], [5.154, 20.051, 22.738], [7.256, 16.349, 22.738], [5.665, 27.455, 22.738], [7.767, 23.753, 22.738], [6.176, 34.859, 22.738], [8.278, 31.157, 22.738], [7.512, 20.051, 26.279], [4.898, 16.349, 26.279], [8.022, 27.455, 26.279], [5.41, 23.753, 26.279], [8.533, 34.859, 26.279], [5.92, 31.157, 26.279]]}, "work_of_adhesion_is_capped": "The calculated work to part is larger than the metal's own work of cohesion, so the work of adhesion is the latter. The work to part is the interface's, and a margin of under about 0.1 J/m² doesn't settle which would break first.", "notes_on_the_results": {"warnings": ["The first layer's atoms have moved sideways against one another by 1.0 Å in rms, so that layer has turned or rearranged under the rest of the film, and the results are for that structure. In PET-MAD this placing takes 2.24 J/m² to part, against a median of 2.23 for all 16."]}, "run_times": ["search of a film's placings with PET-MAD (114 atoms): 121 s on 16 vCPUs (AMD EPYC).", "r²SCAN+rVV10 relaxation of a slab, 5 runs (24 to 114 atoms): 57 to 315 s each on 16 vCPUs (AMD EPYC, Intel Xeon)."]}